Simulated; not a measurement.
{"reaction": "ZrI4 → ZrI3 + I", "what": "Loss of I from zirconium tetraiodide as a radical, in the gas", "about": "Each species is calculated as one uncharged molecule in vacuum, in its lowest form found, whatever its form in a real solid, liquid or vapour. Molecules are chosen to fill series, and some have never been made.", "series": ["Loss of I from MI4 as a radical, in the gas", "Loss of X from ZrX4 as a radical, in the gas", "Loss of I from ZrI3Z as a radical, in the gas", "Loss of I from ZrIZ3 as a radical, in the gas", "Loss of I from ZrIₙCp₄₋ₙ as a radical, in the gas", "Loss of I from ZrIₙ as a radical, in the gas"], "method": {"program": "The DFT code, in Gaussian basis sets, with all electrons and scalar relativity (X2C).", "structures": "Shapes, conformers and spins were searched with the learned potential OrbMol-v2. The lowest few of each spin were then relaxed in PBE0-D3(BJ), which also gave the harmonic vibrations. That used x2c-TZVPPall on C and H, and the energies' basis on other atoms.", "energies": "Single points on those structures, each with a search for lower electronic states, in x2c-TZVPPall (quadruple zeta from K on) with added diffuse functions, and with no counterpoise correction. Open shells are unrestricted, and so is a singlet where that lowers it. Each species has the spin that is lowest in ωB97M-V, which is the main method. ωB97M(2) is a double hybrid. Its second-order term can fail badly for a partly filled d shell, above all in the first row.", "CCSD(T)": "On restricted Hartree–Fock orbitals, in x2c-TZVPPall, plus MP2's change on going to x2c-QZVPPall with added diffuse functions. Hf to Hg instead have cc-pwCVTZ-PP and cc-pwCVQZ-PP, with core potentials. The valence is correlated, with any shells just under it, and the rest is frozen. It isn't extrapolated to a complete basis.", "thermal_terms": "An ideal gas at 1 bar, of rigid rotors with PBE0-D3(BJ)'s unscaled harmonic vibrations. The entropy of modes under about 100 cm⁻¹ is damped by Grimme's formula. Only one conformer counts, so entropies and free energies of floppy molecules are rough. All the methods share these terms, and the spin–orbit shift.", "charges_and_bond_orders": "Intrinsic charges and spin populations come from the DFT code's own form of intrinsic atomic orbitals, and bond orders are Wiberg–Mayer indices in similar orbitals.", "spin_orbit_coupling": "Its shift is that of self-consistent two-component PBE0, in a triple-zeta basis with spin–orbit core potentials on heavy atoms. A light degenerate radical has its first-order lowering instead, and a free F, Cl or Br atom has its hydride's shift plus that lowering (an atom's from the DFT code's built-in PBE atom)."}, "check_against_measurements": "This reaction counts as unchecked, as the check had too few cases like it. On 30 measured transition metals' bond enthalpies (nearly all to F, Cl or methyl, and none of them to Zr or Hf), ωB97M-V is off by a mean of 18 kJ/mol (4.8%), and passes the marks that were set beforehand.", "check_of_the_search": "Of 139 random reactions that were searched again, with 2.5 times the effort and other random starts, 0 of 263 species and 2 of 32 saddles came out over 4 kJ/mol lower. The largest fall in a barrier was 41 kJ/mol (13%). The reaction enthalpies moved by a mean of 0.1 kJ/mol (0.04%). That leaves out 1 whose repeat hadn't ended.", "products_less_reactants": {"enthalpy_at_298_K_kJ_per_mol": {"ωB97M-V": 305.9, "PBE0-D3(BJ)": 327.2, "r²SCAN-D4": 328.3, "ωB97M(2)": 331.2, "CCSD(T)": 330.3}, "agreement": "The 5 values agree on its sign. They span 25 kJ/mol, or 8% of ωB97M-V's.", "its_parts_kJ_per_mol": {"ωB97M-V electronic energy": 338.6, "spin–orbit shift": -31.1, "PBE0-D3(BJ) zero-point energy": -2.3, "heating to 298 K": 0.7}, "PBE0-D3(BJ)_entropy_at_298_K_J_per_mol_K": 150, "ωB97M-V_Gibbs_energy_at_1_bar_kJ_per_mol": {"298 K": 261, "500 K": 229, "700 K": 197}, "D3(BJ)_dispersion's_part_of_PBE0's_value_kJ_per_mol": 14.2}, "the_broken_bond_in_PBE0-D3(BJ)": {"ligand": "I", "distances_Å": {"Zr–I": 2.676}, "bond_order": 1.17, "relaxed_force_constant_N_per_m": 172, "ligand's_intrinsic_charge_e": -0.21, "ligand's_Bader_charge_e": -0.49, "electronic_energy_to_part_the_unrelaxed_fragments_kJ_per_mol": 379, "their_relaxation_afterwards_kJ_per_mol": {"the rest": -20, "the ligand": 0}}, "ceilings_on_the_rate": {"method": "A rough ceiling, as no path was searched: the equilibrium constant, times the rate at which the two products would rejoin if every collision of hard spheres 5 Å across did so, and at most kT/h. A barrier to rejoining, a change of spin or the need to line up makes the real rate lower, perhaps by powers of ten. It's the forward rate alone, in the high-pressure limit, so a small molecule at a reactor's pressure can be far slower, and a surface far faster. The rates aren't checked against measurements, and an error of 10 kJ/mol changes one 8-fold at 300 °C. The methods share their entropies, whose error can be tenfold too, and isn't in the spread.", "200 °C": {"log10_of_the_rate_per_s": {"ωB97M-V": -16.2, "PBE0-D3(BJ)": -18.5, "r²SCAN-D4": -18.7, "ωB97M(2)": -19.0, "CCSD(T)": -18.9}, "spread_across_methods_in_powers_of_ten": 2.8, "in_ωB97M-V": {"set_by": "the products' parting", "ΔH_kJ_per_mol": 305, "log10_of_the_prefactor_of_exp(−ΔH/RT)_per_s": 17.5}}, "300 °C": {"log10_of_the_rate_per_s": {"ωB97M-V": -10.3, "PBE0-D3(BJ)": -12.2, "r²SCAN-D4": -12.3, "ωB97M(2)": -12.6, "CCSD(T)": -12.5}, "spread_across_methods_in_powers_of_ten": 2.3, "in_ωB97M-V": {"set_by": "the products' parting", "ΔH_kJ_per_mol": 305, "log10_of_the_prefactor_of_exp(−ΔH/RT)_per_s": 17.5}}, "400 °C": {"log10_of_the_rate_per_s": {"ωB97M-V": -6.1, "PBE0-D3(BJ)": -7.8, "r²SCAN-D4": -7.9, "ωB97M(2)": -8.1, "CCSD(T)": -8.0}, "spread_across_methods_in_powers_of_ten": 2.0, "in_ωB97M-V": {"set_by": "the products' parting", "ΔH_kJ_per_mol": 305, "log10_of_the_prefactor_of_exp(−ΔH/RT)_per_s": 17.5}}}, "species": [{"species": "ZrI4", "name": "zirconium tetraiodide", "formula": "I4Zr", "spin": "singlet", "starts_relaxed": {"by the learned potential": 16, "by DFT, until clearly higher": 3}, "in_PBE0-D3(BJ)": {"bonds_to_the_centre": [{"ligand": "I", "count": 4, "distances_Å": {"Zr–I": 2.676}, "bond_order": 1.17, "relaxed_force_constant_N_per_m": 172, "ligand's_intrinsic_charge_e": -0.21}], "angles_degrees": {"I–Zr–I": [109, 110]}, "centre's_charge_e": {"intrinsic": 0.84, "Bader": 1.98}, "dipole_moment_D": 0.0, "highest_filled_level_eV": -7.91, "orbital_gap_eV": 4.91, "zero_point_energy_kJ_per_mol": 7.1, "entropy_at_298_K_J_per_mol_K": 421, "strongest_harmonic_infrared_bands_[cm⁻¹,km/mol]": [[262, 151]], "atoms_Å": "Zr 0.000 0.000 0.000; I 0.638 -2.595 0.143; I 0.110 0.806 -2.549; I 1.727 1.428 1.462; I -2.477 0.365 0.943"}}, {"species": "ZrI3", "name": "zirconium triiodide", "formula": "I3Zr", "spin": "doublet", "⟨S²⟩_in_ωB97M-V": 0.752, "starts_relaxed": {"by the learned potential": 16, "by DFT, until clearly higher": 5}, "in_PBE0-D3(BJ)": {"bonds_to_the_centre": [{"ligand": "I", "count": 3, "distances_Å": {"Zr–I": 2.686}, "bond_order": 1.13, "relaxed_force_constant_N_per_m": 163, "ligand's_intrinsic_charge_e": -0.27}], "angles_degrees": {"I–Zr–I": [120]}, "centre's_charge_e": {"intrinsic": 0.81, "Bader": 1.65}, "centre's_intrinsic_spin_population": 1.09, "dipole_moment_D": 0.0, "highest_filled_level_eV": -6.23, "orbital_gap_eV": 3.33, "zero_point_energy_kJ_per_mol": 4.8, "entropy_at_298_K_J_per_mol_K": 391, "strongest_harmonic_infrared_bands_[cm⁻¹,km/mol]": [[265, 115]], "atoms_Å": "Zr 0.000 0.000 0.000; I 0.521 1.627 -2.072; I 1.931 -0.568 1.777; I -2.448 -1.065 0.293"}}, {"species": "I", "name": "iodine atom", "formula": "I", "smiles": "[I]", "spin": "doublet", "⟨S²⟩_in_ωB97M-V": 0.753}], "run_times": ["search over shapes, conformers and spins, with the learned potential OrbMol-v2, 2 runs (4 to 5 atoms): 16 to 17 s each on 4 vCPUs (AMD EPYC).", "PBE0-D3(BJ) relaxations and vibrations, in the DFT code (5 atoms): 776 s on 8 vCPUs (AMD EPYC).", "single points in four functionals, with PBE0's charges and bond orders, in the DFT code (5 atoms): 173 s on 8 vCPUs (AMD EPYC).", "PBE0-D3(BJ) relaxations and vibrations, in the DFT code, 2 runs (1 to 4 atoms): 6 to 2,771 s each on 4 vCPUs (AMD EPYC).", "single points in four functionals, with PBE0's charges and bond orders, in the DFT code, 2 runs (1 to 4 atoms): 7 to 319 s each on 4 vCPUs (AMD EPYC).", "PBE0 single points without and with spin–orbit coupling, in the DFT code, 3 runs (1 to 5 atoms): 4 to 120 s each on 4 vCPUs (AMD EPYC).", "CCSD(T) in a triple-zeta basis, and MP2 in a quadruple-zeta one, in the DFT code, 2 runs (4 to 5 atoms): 165 to 558 s each on 16 vCPUs (AMD EPYC).", "CCSD(T) in a triple-zeta basis, and MP2 in a quadruple-zeta one, in the DFT code (1 atoms): 5 s on 4 vCPUs (AMD EPYC).", "PBE0-D3(BJ) single points of the two unrelaxed fragments, in the DFT code (4 atoms): 55 s on 4 vCPUs (AMD EPYC)."]}